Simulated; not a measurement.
{"formula": "MgNi3B", "space_group": "Pm-3m", "property": "plasma frequency and Fermi velocity", "method": {"name": "r²SCAN", "program": "The DFT code and BoltzTraP2 26.3.1", "known_error": "In our tests on 28 metals, its plasma frequencies missed the measured ones by 13% in the median and were mostly too high, most of all in the magnets Fe and FeSn, at 1.7 and 2.6 times the measured."}, "notes": ["BoltzTraP2 interpolated the bands from 371 irreducible k-points. The sums over the Fermi surface are at 300 K, without spin–orbit coupling. The plasma frequency is Drude's, unscreened. All electrons are taken to have one mean free path λ, which isn't calculated. Correlations that make electrons heavier are left out.", "These are the figures of the magnetic order that is given, and can change much with that order."], "caution": "The crystal's structure or ground state is in some doubt; see the notes after the results.", "structure": {"cell": {"a": 3.827}, "sites": [["Mg", "1a", 0, 0, 0], ["Ni", "3c", 0, 0.5, 0.5], ["B", "1b", 0.5, 0.5, 0.5]], "relaxed_in": "r²SCAN", "starting_structure": "a calculated one from the Open Quantum Materials Database"}, "values": {"plasma_frequency_eV": 3.94, "rms_fermi_velocity_1e5_m_per_s": 3.23, "resistivity_times_mean_free_path_1e-16_ohm_m2": 12.3, "spin_polarisation_of_current_percent": 46}, "ground_state": {"method": "r²SCAN", "program": "dft", "energy_above_hull_meV_per_atom": 74, "magnetic_order": "ferromagnetic", "kind_of_order_is_decided_in_this_method": false}, "notes_on_the_results": {"notes": ["The mean plasma frequency is 3.36 eV for the majority spin and 2.05 eV for the minority spin, which add in squares. In these sums the two spins have 0.29 and 0.34 states per eV and atom, with root-mean-square velocities of 4.05 and 2.30 × 10⁵ m/s. With one relaxation time, the current's spin polarisation is 46%, in favour of the majority spin.", "The remaining notes are on the crystal's structure and ground state.", "The crystal's relaxation began in space group R3m with 5 atoms in the primitive cell, and ended within 0.03 Å of the higher symmetry of space group Pm-3m.", "The magnetic order is undecided, since the lowest states are too close to rank with confidence. DFT often gives a metal weak moments that the real one lacks, so this one's may not be real."]}, "run_times": {"this_property": ["r²SCAN single point with band energies (5 atoms, 1,458 k-points, bands at 144 k-points, spin-polarised): 45 s on 4 vCPUs (Intel Xeon).", "r²SCAN single point with band energies, 2 runs (5 atoms, 1,458 k-points, spin-polarised): 11 s (bands at 371 k-points) and 22 s (bands at 320 k-points) on 16 vCPUs.", "BoltzTraP2, band interpolation and Boltzmann transport, 2 runs (5 atoms, 5 bands): 7 s (144 irreducible k-points) and 7 s (371 irreducible k-points) on 4 vCPUs (Intel Xeon).", "Together these used 13 vCPU-minutes."]}}